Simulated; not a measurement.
{"formula": "Ca2AgGa3", "space_group": "Cm", "property": "relaxed structure and formation energy", "method": {"name": "r²SCAN", "program": "our DFT code", "known_error": "On alloys and other crystals with few anions or none in our tests, it missed measured formation enthalpies by 0.05 eV per atom and volumes by 1.5% on average. Its competing phases and elements may have used one too. Put on one zero, their energies agreed within 0.13 meV per atom in nine of ten, but about one magnetic run in fifty ended in another state."}, "notes": ["A learned potential took the relaxation's first steps, and DFT finished it. No distortion of lower symmetry was looked for, except any that an order of spins or orbitals brings, so the crystal may be unstable against one.", "The hull is built from a list of measured and predicted phases of these elements, in the same method. Most of those were relaxed by a learned potential and then loosely by DFT, which in a few left the potential's cell as it was.", "In our tests the cohesive energies of 22 transition metals missed by 0.4 eV per atom on average, and a compound carries its elements' errors in proportion.", "The states at the Fermi level are averaged over about 0.1 eV.", "A label such as Ca1 counts that element's sites, in the structure's order.", "The formation energy is relative to fcc Ca, fcc Ag and α-Ga.", "Our list of phases has no other structure of this formula, so none was compared."], "structure": {"cell": {"a": 10.704, "b": 4.453, "c": 7.309, "beta": 132.42}, "sites": [["Ca", "2a", 0, 0, 0], ["Ca", "2a", 0.0876, 0, 0.5919], ["Ag", "2a", 0.381, 0, 0.5842], ["Ga", "2a", 0.3844, 0, 0.1866], ["Ga", "2a", 0.7048, 0, 0.4001], ["Ga", "2a", 0.7108, 0, 0.0249]], "relaxed_in": "r²SCAN", "before_relaxation": {"source": "a calculated one from the Alexandria database", "space_group": "Cm", "cell": {"a": 10.751, "b": 4.544, "c": 7.3, "beta": 132.24}, "sites": [["Ca", "2a", 0, 0, 0], ["Ca", "2a", 0.0845, 0, 0.5866], ["Ag", "2a", 0.3783, 0, 0.582], ["Ga", "2a", 0.3821, 0, 0.1815], ["Ga", "2a", 0.705, 0, 0.4], ["Ga", "2a", 0.7078, 0, 0.0181]]}}, "values": {"formation_energy_eV_per_atom": -0.523, "energy_above_hull_meV_per_atom": 10, "cohesive_energy_eV_per_atom": 3.12, "band_gap_eV": 0.0, "states_at_fermi_level_per_eV_per_atom": 0.42, "unenhanced_sommerfeld_coefficient_mJ_per_K2_per_mol_of_atoms": 1.0, "density_g_per_cm3": 5.13, "volume_Å3_per_atom": 21.43, "magnetic_order": "none", "dimensions_of_bonding": 3, "is_polar": true, "nearest_neighbours_Å": {"Ga–Ga": 2.62, "Ag–Ga": 2.63, "Ca–Ga": 3.09, "Ca–Ag": 3.11}, "neighbours": {"Ca1": "9 Ga at 3.09 to 3.35 Å, 3 Ag (2 at 3.25 and 1 at 3.37 Å) and 2 Ca at 3.68 and 3.76 Å", "Ca2": "3 Ag (2 at 3.11 and 1 at 3.18 Å), 9 Ga at 3.13 to 3.33 Å and 2 Ca at 3.68 and 3.76 Å", "Ag": "4 Ga (2 at 2.63, 1 at 2.74 and 1 at 2.93 Å) and 6 Ca at 3.11 to 3.37 Å", "Ga1": "3 Ga (2 at 2.62 and 1 at 2.64 Å), 1 Ag at 2.93 Å and 6 Ca at 3.13 to 3.35 Å", "Ga2": "2 Ag at 2.63 Å, 2 Ga at 2.64 and 2.79 Å and 6 Ca at 3.11 to 3.32 Å", "Ga3": "3 Ga (2 at 2.62 and 1 at 2.79 Å), 1 Ag at 2.74 Å and 6 Ca at 3.09 to 3.33 Å"}, "lowest_mixture_of_other_formulas": [{"formula": "CaGa2", "space_group": "P6_3/mmc", "share_of_atoms": 0.5, "formation_energy_eV_per_atom": -0.601, "structure_is_from": "the Materials Project"}, {"formula": "CaAgGa", "space_group": "Imm2", "share_of_atoms": 0.5, "formation_energy_eV_per_atom": -0.464, "structure_is_by_analogy": true}], "energy_above_that_mixture_meV_per_atom": 10}, "repeats": [{"of": "relaxation and ground state", "report": ["VASP relaxed Ca₂AgGa₃ again in r²SCAN, from our DFT code's structure but with its own starting spins, with VASP's own PAW files and energies of the elements. Our DFT code's values are in brackets.", "It has space group Cm, with a = 10.694 Å (10.704 Å), b = 4.458 Å (4.453 Å), c = 7.300 Å (7.309 Å), β = 132.43° (132.42°), and no atom shifted by more than 0.005 Å within the cell.", "Formation energy: −0.527 eV per atom (−0.523).", "Volume: 21.41 Å³ per atom (21.43).", "Gap: 0.00 eV (0.00)."], "run_times": {"this_calculation": ["The learned potential PET-OMat, finite-difference Hessian to precondition DFT's relaxation, 2 runs (6 atoms): 9 to 11 s each on 4 vCPUs (AMD EPYC)."]}}], "notes_on_the_results": {"notes": ["The relaxed crystal is itself among the listed phases, one from Alexandria.", "No lower state came from starting with parallel or opposed spins."]}, "run_times": {"relaxation_and_ground_state": ["The learned potential PET-MAD, first guess at the structure, which DFT may not use (6 atoms): 13 s on 4 vCPUs (AMD EPYC).", "Our DFT code, r²SCAN single point, 6 runs (6 atoms): from 18 s (256 k-points, light settings) to 39 s (756 k-points) on 4 vCPUs (AMD EPYC), summing to 2.7 min.", "Our DFT code, r²SCAN single point, 4 runs (12 atoms, 128 k-points, spin-polarised, light settings): 14 to 22 s each on 16 vCPUs (AMD EPYC), summing to 72 s.", "Our DFT code, r²SCAN relaxation, 2 runs (6 atoms, 5 steps): 14 s (320 k-points) and 26 s (756 k-points) on 16 vCPUs (AMD EPYC).", "Our DFT code, r²SCAN single point with band energies (6 atoms, 360 k-points, bands at 468 k-points): 25 s on 16 vCPUs (AMD EPYC).", "Together these used 48 vCPU-minutes."]}}